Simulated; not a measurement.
{"formula": "Y5Ir", "space_group": "C2/m", "property": "magnetic moments under pressure", "method": {"name": "r²SCAN, from cells of slightly less and more volume with the shape and atoms relaxed, at 0 K", "program": "dft", "known_error": "In our tests of r²SCAN on three strongly magnetic metals, the net moment's fall with pressure was within 12% of the measured one in two of them, but three times too small in YFe₂, and in 29 crystals whose d ln m/d ln V was 1 or more, another meta-GGA found no magnetic order in half, and typically differed by a factor of two in the rest."}, "notes": ["The values leave out spin–orbit coupling.", "The remaining notes are on the crystal's structure and ground state.", "r²SCAN can give a metal moments that are too large, or that the real one lacks, and can choose the wrong order."], "structure": {"cell": {"a": 12.282, "b": 3.627, "c": 8.502, "beta": 112.7}, "sites": [["Y", "2a", 0, 0, 0], ["Y", "4i", 0.3346, 0, 0.2141], ["Y", "4i", 0.3711, 0, 0.6219], ["Ir", "2c", 0, 0, 0.5]], "relaxed_in": "r²SCAN", "starting_structure": "a calculated one from the Alexandria database"}, "values": {"log_moment_slope_with_log_volume": 3.83, "hydrostatic_bulk_modulus_GPa": 46.9}, "ground_state": {"method": "r²SCAN", "program": "dft", "energy_above_hull_meV_per_atom": 98, "magnetic_order": "antiferromagnetic"}, "notes_on_the_results": {"notes": ["With 2% less and more volume (steps of 0.02 in ln V), and the shape and atoms relaxed, in the same magnetic order, the pressure changes by +0.96 and −0.91 GPa, which is a bulk modulus of 46.9 GPa. Each 1% of volume changes a by 0.36%, b by 0.17% and c by 0.48%, and the angles too.", "The integral of the spin density's size, which is 0.36 μB per atom, changes by −9.02% when squeezed and by +6.29% when stretched, so d ln m/d ln V is 3.83."]}, "run_times": {"this_property": ["r²SCAN relaxation in a fixed cell, 7 runs (12 atoms, 270 k-points, spin-polarised): from 70 s to 2.4 min (both of those: 2 steps) on 16 vCPUs (Intel Xeon), summing to 13 min."]}}